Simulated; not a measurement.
{"formula": "PbTe", "space_group": "Fm-3m", "property": "point defect", "of": {"defect": "interstitial Te"}, "method": {"name": "r²SCAN+rVV10 supercell at one k-point, searched from several starting structures in PBEsol, corrected for its size, and set against HSE06's band edges", "program": "VASP 6.6.1, with our DFT code for the band edges and the permittivity, and pydefect 0.10.1 for the correction", "known_error": "This sort of defect wasn't checked systematically, but donors' levels deeper than 0.1 eV were 0.4 eV from measured ones on average, and anion vacancies' 0.6 eV; formation energies were 0.5 eV off for Schottky and Frenkel pairs, nearly all in halides, and a like calculation of neutral oxygen vacancies was 0.8 eV off."}, "notes": ["Charges from +4 to −2 were calculated, in a supercell of 54 atoms whose images lie 13.8 Å apart. There, at one mean-value k-point, away from Γ, VASP relaxed 21 defect structures with PBEsol, and then, with r²SCAN+rVV10, the best at each charge that the defect held. A relaxation stops, often at its first step in the second functional, once it is predicted to gain under 4 meV more in the first or 8 meV in the second, and that gain is counted. One that runs out of steps may have up to 50 meV left. The size correction (after Kumagai and Oba) uses a static permittivity of over 200.", "Each charge's spin was chosen at a k-point that splits degenerate levels, and in PBEsol unless another came close there, so a higher one may be the true one. Only the nearest neighbours are listed, so longer bonds may be left out.", "The remaining notes are on the crystal's structure and ground state.", "The ground state's two gaps alone don't show whether spin–orbit coupling has inverted the bands.", "Without spin–orbit coupling, the gap in r²SCAN+rVV10 of a compound of Pb, Bi or Po can be far wider than the real one, as it is in PbTe and Bi₂Te₃.", "With spin–orbit coupling a gap in r²SCAN+rVV10 is usually too narrow, unless the bands are inverted, so it needn't be nearer the real one than the gap without."], "caution": "Some of these results are doubtful; see the notes after them.", "values": {"host_band_gap_eV": 1.15, "stable_charges": [2, 0], "further_charges_may_be_stable": true, "transition_levels": [{"charges": "+2/0", "above_valence_band_eV": 0.19, "below_conduction_band_eV": 0.96}], "formation_energy_with_fermi_level_at_valence_band_top_eV": {"+2": 1.74, "+1": 1.96, "0": 2.12, "-2": 4.64}, "formation_energy_with_fermi_level_in_mid_gap_eV": 2.12, "growth_for_these_energies": {"favours_the_defect": "most", "chemical_potentials_from_elements_at_0_K_eV": {"Te": 0.0}, "in_equilibrium_with": ["elemental Te"]}, "opposite_growth": {"chemical_potentials_from_elements_at_0_K_eV": {"Te": -0.98}, "in_equilibrium_with": ["elemental Pb"], "adds_to_formation_energy_eV": 0.98}, "capture_of_a_carrier": {"charge_before": 2, "captures": "electron", "zero_phonon_line_eV": 0.93, "relaxation_energy_eV": 0.77, "mean_phonon_energy_meV": 8, "huang_rhys_factor": 94.6, "classical_barrier_to_nonradiative_capture_eV": 0.01, "emission_peak_if_radiative_eV": null, "emission_width_at_300_K_eV": null}}, "structure": {"cell": {"a": 6.491}, "sites": [["Pb", "4a", 0, 0, 0], ["Te", "4b", 0.5, 0.5, 0.5]], "relaxed_in": "r²SCAN+rVV10", "starting_structure": "a calculated one from the Materials Project"}, "ground_state": {"method": "r²SCAN+rVV10", "program": "our DFT code", "energy_above_hull_meV_per_atom": 0, "magnetic_order": "none"}, "notes_on_the_results": {"notes": ["Aligned by the mean electrostatic potential, HSE06's valence-band top lies 0.13 eV below r²SCAN+rVV10's, and its conduction-band bottom 0.01 eV above r²SCAN+rVV10's, whose gap is 1.02 eV with the supercell's settings. These values leave out spin–orbit coupling, which narrows the ground state's gap by 0.93 eV. Unless it is said below, a deep level stays put while those edges move, so its depth changes by that edge's shift.", "The level (+2/0) takes more than one electron at once, but there the charge +1 lies 0.03 eV higher, so near that a negative U isn't shown. No negative state was found to be stable in the gap (though the crossing (0/−2) lies only 0.11 eV inside the conduction band).", "At a charge of 0, it has 1 Te at 2.69 Å and 3 Pb at 3.03 to 3.06 Å, and one Te atom has moved 1.3 Å away from it. At a charge of +2, it has 3 Te at 2.86 to 2.96 Å and 3 Pb at 2.98 to 3.43 Å, and one Pb atom has moved 1.1 Å away from it.", "At a charge of −2 it or the atoms near it can rearrange, but the best such structure that was found misses being stable by 0.22 eV where it comes nearest: it has 4 Pb at 3.00 Å and 4 Te at 3.25 to 3.31 Å.", "At a charge of +2 the defect can capture an electron from the conduction-band bottom, which frees 0.93 eV. The atoms then move, by 25.5 amu^½ Å in mass-weighted distance, and give 0.77 eV to phonons, so the emission peaks at 0.16 eV. Of that relaxation, 0.08 eV is the correction for the cell's size, mostly for the ions' polarisation beyond it. The motion and its forces are only those within the cell. By the forces that set off that motion, the phonons' mean energy is 8 meV, and so the Huang–Rhys factor is 95. That makes the band 0.19 eV wide at half its height in the cold, and 0.47 eV at 300 K. The two states' parabolas cross 0.01 eV up, which is the classical barrier to capture without light. Any error in HSE06's gap passes into these energies. This capture is at the level (+2/+1), 0.22 eV above the valence-band top and 0.93 eV below the conduction-band bottom. That isn't among the levels above, since the state at a charge of +1 misses being stable by 0.03 eV where it comes nearest. In that state, with one unpaired electron and 41% of the atoms' spin on four Te, it has 1 Te at 2.66 Å and 3 Pb at 3.06 Å, and one Te atom has moved 1.3 Å away from it. Stiff modes rule the phonons' mean energy, so the Huang–Rhys factor is a lower bound. By these energies so much of what the capture frees goes to phonons that it would hardly give light, so its peak and width are only for information. In our tests in GaN, this method's emission peaks were 0.15 to 0.9 eV too low.", "That near the valence-band top, and at so high a charge, (+2/0) may not lie in the gap at all, given the error of the correction for the cell's size. Not every starting structure settled in the search for a distortion that traps a hole at a charge of −2, so a lower state at a charge of −1 may have been missed.", "These further numbers aren't settled. A state at a charge of +3 isn't counted, since a carrier is too loosely held for this method to be trusted on its energy. If it is counted, then by r²SCAN+rVV10's own states, at +4, +3, +2, +1, 0 and −2, (+3/+2) lies 0.06 eV above the valence-band top. A carrier in a wide orbital is counted from its band edge there, and moves with it from r²SCAN to HSE06. The energy of so spread a hole depends on the cell. At its one k-point, the perfect crystal's highest filled level lies 0.29 eV below the valence-band top.", "The remaining notes are on the crystal's structure and ground state.", "The crystal's relaxation moved far from the starting structure.", "The crystal's relaxation began in space group Pnma with 8 atoms in the primitive cell, and ended within 0.03 Å of the higher symmetry of space group Fm-3m."]}, "run_times": {"this_property": ["Our DFT code, r²SCAN single point, 2 runs (2 atoms): 3 s (8×8×8 k-mesh) and 6 s (5×5×5 k-mesh) on 4 vCPUs (Intel Xeon).", "Our DFT code, r²SCAN single point with band energies, 3 runs (2 atoms): from 3 s (5×5×5 k-mesh, bands at 47 k-points) to 6 s (5×5×5 k-mesh, bands at 13 k-points) on 4 vCPUs, summing to 13 s.", "Our DFT code, HSE06 single point with band energies (2 atoms, 6×6×6 k-mesh, bands at 1 k-point): 8 s on 16 vCPUs (AMD EPYC).", "Our DFT code, r²SCAN DFPT Γ-point phonons, permittivity and Born charges with their ground state (2 atoms, 7×7×7 k-mesh, 11×11×11 k-mesh for the density and further k-points of its own for the field's response): 46 s on 4 vCPUs (AMD EPYC).", "Our DFT code, r²SCAN DFPT Γ-point phonons with their ground state (2 atoms, 11×11×11 k-mesh): 12 s on 4 vCPUs (AMD EPYC).", "pydefect, finite-size charge corrections, 26 runs: 2 to 3 s each on 4 vCPUs (AMD EPYC), summing to 69 s.", "Its runs, timed or not, include those on the perfect crystal, and any on an element, but not those behind its hull of competing phases."]}}